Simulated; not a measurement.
{"formula": "Hf4CuZn", "space_group": "P4/mmm", "property": "orbital make-up of the electronic states", "method": {"name": "r²SCAN, with Löwdin's projections of the states", "program": "our DFT code", "known_error": "In our tests on 61 crystals, our DFT code and VASP agreed within 0.05 eV on a centre and 1 point on a share nine times in ten, but another choice of orbitals often changes a share by 10 to 60% of itself, and typically moves a centre by 0.1 eV, or by 0.3 for an early metal's d and 0.7 for a metal's p."}, "notes": ["Our DFT code projects the states on free atoms' orbitals, made orthogonal by Löwdin's method, and our own script averages over energy, so counts and shares are approximate.", "A shell's centre is the mean energy of the middle 80% of its filled states, over all its element's atoms, and its marks are the means around their 10% and 90% points. Its count includes its share of the bonds, so a formally empty shell has one too.", "In our tests against measurement (in arXiv:1505.05245 and arXiv:2007.11150), r²SCAN put the d states of Zn and Cd 1.6 to 3.2 eV too high.", "Energies are from the Fermi level, and states are counted down to −12 eV, or −17 for Hf 5d and Zn 3d. A shell may have gaps between its marks, so its centre is a mean and needn't be a level. Weight in a distant band can pull a mark far out, and the centre too.", "Densities of states are of both spins, and are converged to about 5%, except beside narrow peaks and in dips. Those at the Fermi level are averaged over about 0.1 eV, so beside a steep edge they take in its tail.", "The rest of the states lies in shells that aren't named, such as most elements' outer s, or in no orbital, as between the atoms. Most metals' empty p shells aren't projected on, so their neighbours' counts and shares take in part of that weight.", "These states are calculated without spin–orbit coupling, which would split Hf 5d."], "structure": {"cell": {"a": 3.185, "c": 11.265}, "sites": [["Hf", "2g", 0, 0, 0.3394], ["Hf", "2h", 0.5, 0.5, 0.1533], ["Cu", "1a", 0, 0, 0], ["Zn", "1d", 0.5, 0.5, 0.5]], "relaxed_in": "r²SCAN", "starting_structure": "a calculated one from the Alexandria database"}, "values": {"filled_shells": {"Hf 5d": {"electrons_per_atom": 3.2, "centre_eV": -1.89, "lower_mark_eV": -4.4, "upper_mark_eV": -0.6}, "Cu 3d": {"electrons_per_atom": 9.6, "centre_eV": -3.55, "lower_mark_eV": -4.1, "upper_mark_eV": -2.6}, "Zn 3d": {"electrons_per_atom": 9.9, "centre_eV": -7.49, "lower_mark_eV": -7.6, "upper_mark_eV": -7.3}}, "states_at_the_fermi_level_per_eV_per_atom": 0.57, "mean_states_per_eV_per_atom_in_ranges_from_the_fermi_level": {"−1.5 to 0 eV": 0.83, "−0.3 to 0 eV": 0.52, "0 to 0.3 eV": 0.69, "0 to 1.5 eV": 0.67}, "shares_at_the_fermi_level_percent": {"Hf 5d": 69, "Cu 3d": 3, "the rest": 28}, "states_at_the_fermi_level_per_eV_per_atom_of_its_element": {"Hf 5d": 0.59, "Cu 3d": 0.096, "Zn 3d": 0.012}}, "ground_state": {"method": "r²SCAN", "program": "our DFT code", "energy_above_hull_meV_per_atom": 2, "magnetic_order": "none"}, "notes_on_the_results": {"notes": ["Within 1.5 eV of the Fermi level the density of states, per eV and atom and averaged over about 0.1 eV, is highest (1.76) at −0.90 eV. It stays above half of that from −1.13 to −0.73 eV. Within 1.5 eV of the Fermi level it is lowest (0.38) at +0.95 eV."]}, "run_times": {"this_property": ["Our DFT code, r²SCAN single point with density of states (6 atoms, 484 k-points, 2,646-point k-mesh for the density of states): 40 s on 4 vCPUs (AMD EPYC)."]}}